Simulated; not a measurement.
{"property": "adsorption energy", "adsorbate": "N2", "adsorbate_name": "nitrogen", "adsorbate_formula": "N2", "surface": "Ru(0001), with a quarter layer of O in hcp hollows (2×2)", "series": ["Adsorption of light diatomic gases on Ru(0001), with a quarter layer of O in hcp hollows (2×2), changing the molecule", "Adsorption of N2 on metals with adsorbed O, changing the metal, with its usual cover of O", "Adsorption of N2 on the metals, nitrides and oxides that meet in selective deposition, changing the surface", "Adsorption of N2 on Ru(0001), changing how the surface is ended"], "definition": "The energy of the slab with one adsorbate, less those of the relaxed clean slab and the free adsorbate, so that a negative one means binding. It has no zero-point, thermal or spin–orbit term.", "method": "Plane-wave PAW DFT, with a dipole correction and Gaussian smearing of 0.2 eV, extrapolated to none. r²SCAN+rVV10 relaxed the slabs at a cutoff of 570 eV with a shifted 2×2 mesh, and their energies are single points with a shifted 3×3 mesh. rev-vdW-DF2, vdW-DF2 and RPBE each relaxed the lowest structure and its references again, with no search of its own (so a looser form may be lower in it) and with the slab scaled to its own lattice, at 510 eV (570 for vdW-DF2). The free adsorbate is in a box, at Γ with 0.01 eV of smearing. The DFT code's cutoffs are the middle of a smooth edge, and its single points have its search for lower electronic states. The slab's runs have no spin.", "slab": "The slab was cut from the bulk crystal, with 4 atomic layers. The lowest 2 are held at the bulk's places. Its cell has 64 Ru and 4 O, and one adsorbate on one side, which is 0.99 per nm².", "search": "The learned potential PET-MAD with D3 and another learned potential proposed poses from 208 starts and 24 further moves. DFT took a few steps in 5 trials, and went on to relax 3. The search was for the whole molecule, and didn't look for its reactions, whose products may lie much lower. Starts were put in contact, so a barrier may lie between the gas and a structure here.", "known_errors": "This sort of face wasn't checked against measurements. On others r²SCAN+rVV10 mostly bound small adsorbates too strongly, with mean errors of 23% for atoms, radicals and CO on bare metals, 31% for other molecules there and 41% on bare conducting compounds. Against the RPA on its own structures, on Cu, Ru, Mo and TiN, r²SCAN+rVV10 bound molecules more strongly by 0.42 eV on average (44%, in 38 cases), and atoms and radicals by 0.45 eV (12%, in 17). rev-vdW-DF2 did so by 21% and 13%. In 70 random cases, two searches that were at least as thorough as this one differed by over 0.05 eV in five (by up to 1.2 eV, or about 50%), and in a sixth only one of them found a minimum with the molecule whole. So a lower structure is missed in a few per cent or more. In 25 cases, 1.3 to 2 times the area moved the energy by 0.02 eV on average (1%), and 0.19 at most. On ten metallic faces two more held layers moved CO's and O's energies by 0.06 eV on average (2%), and by 0.13 at most.", "adsorption_energy_eV": {"r²SCAN+rVV10": -0.95, "rev-vdW-DF2": -0.85, "vdW-DF2": -0.54, "RPBE": -0.37}, "agreement": "The 4 functionals agree on the sign. They span 0.58 eV, or 61% of r²SCAN+rVV10's value.", "log10_of_the_desorption_rate_per_s": {"about": "Only an estimate, which takes the binding energy for the barrier. Its prefactor of 1e15 per second is assumed, and could be off by two or three powers of ten. Each 0.1 eV of error in the energy is about another, and r²SCAN+rVV10 mostly binds too strongly, so the true rate is probably higher, and may lie outside the range. A reaction may come first.", "150 °C": {"r²SCAN+rVV10": 4, "range_over_the_functionals": [4, 11]}, "300 °C": {"r²SCAN+rVV10": 7, "range_over_the_functionals": [7, 12]}}, "in_r²SCAN+rVV10": {"geometry": {"about": "A bond here is a distance within 0.4 Å of the sum of two covalent radii, or 0.3 Å with H.", "binding": "1 of its N is bonded to 1 Ru of the surface.", "bonds_to_the_surface": {"adsorbate N to surface Ru": {"ang": [1.99], "bond_index_ICOBI": [0.49]}}, "height_of_its_lowest_N_over_the_outermost_O_ang": 0.85, "its_most_changed_bonds_free_and_adsorbed_ang": {"N–N": [[1.092, 1.108]]}, "largest_move_in_the_slab_but_for_H_ang": {"Ru": 0.08}, "shortest_distance_to_its_periodic_images_ang": 10.79}, "parts_of_the_energy_eV": {"straining_the_slab": 0.07, "straining_the_adsorbate": 0.02, "joining_the_two_in_those_shapes": -1.04}, "rVV10's_term_within_the_whole_eV": -0.18, "bader_charges_e": {"net_on_the_adsorbate's_atoms": -0.18, "at_its_closest_bonds_before_and_after": {"adsorbate N": [0.0, -0.28], "surface Ru": [-0.01, 0.16]}}, "dipole_of_the_free_adsorbate_debye": 0.0, "work_function_clean_and_covered_eV": [5.29, 5.32], "d_band_centre_of_the_clean_site_from_the_fermi_level_eV": {"Ru": -1.64}, "vibrations": {"about": "Harmonic and unscaled. The slab is fixed. Modes against the surface are rough, and those under 100 cm⁻¹ aren't listed.", "free_per_cm": [2430], "adsorbed_per_cm": [2228, 356, 355, 316], "change_of_zero_point_energy_on_adsorption_eV": 0.06}, "structure": {"about": "In Å, from the slab's nearest atom, with z along the outward normal.", "cell_ang": [[10.788, 0.0, 0.0], [-5.394, 9.343, 0.0], [0.0, 0.0, 24.0]], "adsorbate": ["N 0.00 0.00 1.99", "N 0.01 0.00 3.10"], "nearest_atoms_of_the_slab": ["Ru 0.00 0.00 0.00", "O 0.01 3.12 1.14", "O -2.69 -1.56 1.14", "O 2.71 -1.56 1.13", "Ru 1.28 -2.39 0.00", "Ru 2.71 0.09 0.00", "Ru 1.44 2.30 0.00", "Ru -1.27 -2.40 0.01", "Ru -1.43 2.30 0.00", "Ru -2.71 0.09 0.00"]}}, "as_the_other_functionals_relaxed_it": {"rev-vdW-DF2": {"lattice_longer_by_percent": 0.5, "bond_from_its_N_to_Ru_ang": 1.99}, "vdW-DF2": {"lattice_longer_by_percent": 3.6, "bond_from_its_N_to_Ru_ang": 2.08}, "RPBE": {"lattice_longer_by_percent": 1.4, "bond_from_its_N_to_Ru_ang": 2.01}}, "orbital_levels_from_the_vacuum_eV": {"about": "An empty level within 1.2 eV of the vacuum is left out.", "r²SCAN+rVV10": {"free_adsorbate": {"highest_filled": -10.7, "lowest_empty": -1.54}}}, "runs_below": "They are those on the slab with its adsorbate, and any that ran out of memory. The references' had like inputs, and are left out with their warnings. The first steps were stopped after six on purpose, which the DFT code can call a failure.", "run_times": ["relaxations with a learned potential, and not DFT (70 atoms): 28 s on one shared H100.", "search for poses with the learned potential PET-MAD-S 1.6.0 and D3 (70 atoms): 741 s on 16 vCPUs (AMD EPYC).", "r²SCAN+rVV10 first steps from several poses in the DFT code, 2 runs (70 atoms): 421 to 545 s each on 8 vCPUs (AMD EPYC, Intel Xeon).", "r²SCAN+rVV10 relaxation, 2 runs (70 atoms): 132 to 316 s each on 8 vCPUs (AMD EPYC).", "r²SCAN+rVV10 forces at displaced structures, for vibrations, in the DFT code (70 atoms): 1,629 s on 8 vCPUs (Intel Xeon).", "r²SCAN+rVV10 single point (70 atoms): 506 s on 8 vCPUs (AMD EPYC).", "rev-vdW-DF2 relaxation (70 atoms): 160 s on 8 vCPUs (Intel Xeon).", "rev-vdW-DF2 single point (70 atoms): 67 s on 8 vCPUs (AMD EPYC).", "vdW-DF2 relaxation (70 atoms): 124 s on 8 vCPUs (AMD EPYC).", "vdW-DF2 single point (70 atoms): 76 s on 8 vCPUs (AMD EPYC).", "RPBE relaxation (70 atoms): 63 s on 8 vCPUs (AMD EPYC).", "RPBE single point (70 atoms): 69 s on 8 vCPUs (AMD EPYC)."]}